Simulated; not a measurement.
{"fragment": "SiH2F2", "formula": "SiH2F2", "face": "NiSi(010)", "about": "Part of a network of reactions for the thermal atomic layer deposition of NiSi on itself. The slab was cut from the crystal at rev-vdW-DF2's lattice (a = 5.156, b = 3.364, c = 5.600 Å), and is 6.7 Å thick, with its lowest 40% of atoms held and Ni and Si outermost. In rev-vdW-DF2 its surface energy is 16% above that of the lowest face that was tried, (111), at chemical potentials midway between those of the film's equilibria with its two neighbouring solids. In rev-vdW-DF2's tests of this slab with Cl, CO and an adatom, a finer k-mesh than the energies' moved an energy of adsorption by up to 0.01 eV (0.9%), a wider cell (where the site was the same) by 0.05 eV (3.9%), and more held layers by 0.03 eV (2.3%), where the percentages are of those energies' mean size. Large adsorbates in the wide cell also shift the top atoms sideways, by up to 0.5 Å, which those tests don't cover. ", "method": "Plane-wave PAW DFT. rev-vdW-DF2 made the structures and vibrations, from starts that learned potentials proposed, and r²SCAN+rVV10, optB88-vdW and RPBE are single points on those structures. optB88-vdW is close kin to rev-vdW-DF2, so their agreement shows little, and RPBE has no dispersion, so it binds large fragments too weakly. A star marks what is adsorbed. Each fragment is alone in its cell on a clean face, where a film that grows is crowded and rough. Energies are electronic, with no zero-point energy unless they say so. The slab is Ni40Si40, with its lowest 32 atoms held, in a cell of 1.16 nm² by 22.5 Å, with a dipole correction. Its k-mesh is 2×2 shifted for structures and 3×3 shifted for energies, which are extrapolated from a Gaussian smearing of 0.2 eV. Each energy had a search for lower electronic states. rev-vdW-DF2's also tested for a magnet, and the other methods have spin only where it found one. Free molecules and solids were relaxed in rev-vdW-DF2 too, in cells and meshes of their own, and each method has one cutoff for them and the slab. Atoms count as bonded within 1.22 times the sum of their covalent radii plus 0.1 Å, and hollows of different stacking aren't told apart. Wavenumbers are with the slab held still, so by the reduced mass the stretch of a bond to one of its atoms is too low, by up to about half where that atom is much the lighter.", "search": "The learned potential PET-MAD relaxed 112 starts, which were made by bringing the free molecule down onto the face, and as that could put its centre on the slab, 48 more that were docked. It then tried 64 changes to the lowest. Another learned potential relaxed 144 more starts. DFT relaxed 5 of the proposed structures.", "known_errors": ["Against 9 binding energies of H, O and small molecules on Ru, Rh and Ir, derived from measurements, the mean absolute error was 0.33 eV (29% of the mean size) in rev-vdW-DF2, 0.49 (43%) in r²SCAN+rVV10, 0.33 (29%) in optB88-vdW and 0.29 (25%) in RPBE. In rev-vdW-DF2, all of them were too strong. RPBE's error is mostly that of NH₃ and two alkanes, which it binds too weakly or not at all. In rev-vdW-DF2, 7 differences between them of over 0.2 eV (0.61 on average) were 25% off, and 100% had the right sign. So rev-vdW-DF2 missed our pass mark (0.2 eV and 25%, with differences under 50% off and 85% right in sign). Trends between faces are barely tested. No measured case had a halogen, a precursor or a large ligand, or was on Mo or a compound.", "A random 75 early fragments were searched again, about three times as hard and from another seed. In rev-vdW-DF2 that found a state over 0.1 eV lower (3% of a mean formation energy) in 6 of them, by at most 0.8 eV. The larger ones among them had had about 50 to 65 starts on PET-MAD, where later ones have 112."], "adsorption_energy_eV": {"reaction": "SiH2F2(g) → SiH2F2*", "rev-vdW-DF2": -0.82, "r²SCAN+rVV10": -1.06, "optB88-vdW": -0.72, "RPBE": -0.21, "range": "0.85 eV, 121% of their mean size (0.34 eV without RPBE)", "signs": "agree"}, "formation_energy_eV": {"reaction": "2 HF(g) + SiH4(g) → SiH2F2* + 2 H2(g)", "rev-vdW-DF2": -3.29, "r²SCAN+rVV10": -3.66, "optB88-vdW": -3.3, "RPBE": -2.43, "range": "1.23 eV, 39% of their mean size (0.37 eV without RPBE)", "signs": "agree"}, "desorption": {"about": "Whole, by detailed balance with an ideal gas, assuming that every collision sticks with no barrier, on 15 sites a nm². It may react sooner. The adsorbate's atoms vibrate harmonically on a rigid slab, with imaginary modes and those under 50 cm⁻¹ raised to that, which understates the entropy of what is loosely bound.", "°C": [200, 300, 400], "rev-vdW-DF2_zero_point_change_on_adsorbing_eV": -0.01, "free_energy_of_adsorption_at_10_Pa_eV": {"rev-vdW-DF2": [0.41, 0.67, 0.92], "r²SCAN+rVV10": [0.17, 0.43, 0.68], "optB88-vdW": [0.51, 0.77, 1.02]}, "log10_rate_constant_per_s": {"rev-vdW-DF2": [8.4, 9.8, 10.8], "r²SCAN+rVV10": [5.8, 7.7, 9.0], "optB88-vdW": [9.5, 10.7, 11.6], "range": [3.7, 3.0, 2.6]}, "unbound_at_this_structure_or_too_weakly_bound_for_a_rate_in": ["RPBE"]}, "in_rev-vdW-DF2": {"bonded": "Si to 2 Ni; H to 1 Ni (×2)", "bonds_to_the_slab_Å": {"Si2–Ni(s)": [2.25, 2.34], "H3–Ni(s)": [1.61], "H4–Ni(s)": [1.6]}, "own_bonds_Å": {"F1–Si2": 1.6, "Si2–H3": 1.7, "Si2–H4": 1.67, "Si2–F5": 1.61}, "bader_charge_e": -0.14, "bader_charges_e": {"F1": -0.85, "Si2": 2.52, "H3": -0.46, "H4": -0.49, "F5": -0.86}, "work_function_eV": {"clean": 5.01, "with_it": 5.34}, "d_band_centre_of_the_bonded_atoms_when_clean_eV": -1.77, "largest_move_of_a_slab_atom_Å": 0.28, "wavenumbers_cm-1": "50 93 111 174 177 322 335 556 608 809 871 1081 1224 1533 1550", "poses_and_their_eV_above_it_on_the_structures_mesh": [["Si to 2 Ni; H to 1 Ni (×2)", 0.0], ["Si to 1 Ni; H to 1 Ni; H to 1 Si", 0.33]], "structure_Å": "F1 0.00 0.00 3.17; Si2 -1.06 0.41 2.04; H3 -0.30 1.88 1.66; H4 -1.62 -1.13 1.71; F5 -2.36 0.93 2.83; Ni(s) -1.16 -1.00 0.17; Ni(s) -0.62 1.51 0.12"}, "run_times": ["a search for a fragment's poses with the learned potential PET-MAD (85 atoms): 1,268 s on 16 vCPUs (Intel Xeon).", "relaxations with a learned potential, and not DFT (85 atoms): 17 s on one shared H100.", "rev-vdW-DF2 relaxation of a slab, 6 runs (80 to 85 atoms): 40 to 234 s each on 16 vCPUs (AMD EPYC, Intel Xeon).", "rev-vdW-DF2 single point on a slab, with a search for lower electronic states, 3 runs (80 to 85 atoms): 25 to 306 s each on 16 vCPUs (AMD EPYC, Intel Xeon).", "r²SCAN+rVV10 single point on a slab, with a search for lower electronic states, 2 runs (80 to 85 atoms): 243 to 255 s each on 16 vCPUs (AMD EPYC, Intel Xeon).", "optB88-vdW single point on a slab, with a search for lower electronic states, 2 runs (80 to 85 atoms): 47 to 48 s each on 16 vCPUs (Intel Xeon).", "RPBE single point on a slab, with a search for lower electronic states, 2 runs (80 to 85 atoms): 28 to 99 s each on 16 vCPUs (AMD EPYC, Intel Xeon).", "rev-vdW-DF2 force constants of an adsorbate by finite differences in the DFT code (85 atoms): 454 s on 16 vCPUs (AMD EPYC)."]}